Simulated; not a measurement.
{"formula": "MgSnN2", "space_group": "I-42d", "property": "electric field gradients and quadrupole couplings", "method": {"name": "r²SCAN", "program": "dft", "known_error": "In our tests on 74 crystals, 83 quadrupole couplings of various elements lay typically 10% from the measured ones, and within 25% four times in five, though small ones can be far off."}, "notes": ["The gradients are for atoms at rest. Vzz is the tensor's principal value of largest size. A coupling is the size of eQVzz/h, for the isotope's tabulated quadrupole moment Q (Stone, IAEA, INDC(NDS)-0833, 2021).", "Spin–orbit coupling is left out, which can move the gradients at and beside Sn. In our tests it moved some heavy elements' by next to nothing, and Bi's in Bi₂Se₃ by over half.", "The remaining notes are on the crystal's structure and ground state.", "The gap in r²SCAN is typically 20 to 30% too narrow, by our tests."], "caution": "Some of these results are doubtful; see the notes after them.", "structure": {"cell": {"a": 4.83, "c": 9.564}, "sites": [["Mg", "4a", 0, 0, 0], ["Sn", "4b", 0, 0, 0.5], ["N", "8d", 0.254, 0.25, 0.125]], "relaxed_in": "r²SCAN", "starting_structure": "a calculated one from the Open Quantum Materials Database"}, "values": {"sites": {"Mg": {"Vzz_1e21_V_per_m2": 0.3, "asymmetry": 0.0, "isotope": "25Mg", "quadrupole_coupling_size_MHz": 1.43, "highest_NQR_line_MHz": 0.43}, "Sn": {"Vzz_1e21_V_per_m2": -1.44, "asymmetry": 0.0}, "N": {"Vzz_1e21_V_per_m2": -4.67, "asymmetry": 0.83, "Vzz_axis": "at 89° to its shortest bond (to Sn)", "isotope": "14N", "quadrupole_coupling_size_MHz": 2.31, "highest_NQR_line_MHz": 2.21}}}, "ground_state": {"method": "r²SCAN", "program": "dft", "energy_above_hull_meV_per_atom": 21, "magnetic_order": "none"}, "notes_on_the_results": {"notes": ["By Löwdin's projections, N's p orbital along the axis of Vzz holds 1.71 electrons, and the two across it 1.45 each on average. These counts move charge from anions to cations, so they compare only between sites with like neighbours, and to about 0.03 electron. In our tests such counts followed large changes of a gradient, but not always those of about 10%.", "Where the asymmetry is near 1, Vzz's sign and axis say little.", "The remaining notes are on the crystal's structure and ground state.", "The crystal lies 21 meV per atom above another structure of this formula, one from the Materials Project in space group Pna2_1."]}, "run_times": {"this_property": ["r²SCAN single point with electric field gradients (8 atoms, 400 k-points): 7 s on 4 vCPUs (AMD EPYC).", "r²SCAN single point (8 atoms, 400 k-points): 6 s on 4 vCPUs (AMD EPYC).", "Together these used 52 vCPU-seconds."]}}